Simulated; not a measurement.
{"formula": "C10H15N5O6PbS2", "space_group": "P-1", "property": "Bader charges", "method": {"name": "r²SCAN+rVV10, with Bader's analysis of the density", "program": "our DFT code", "known_error": "In our tests on over 100 crystals, our DFT code's and VASP's mean charges of an element differed by 0.01 e in the median, and by about 0.3 e at most, in perchlorates, where our DFT code's match a calculation with all the electrons."}, "notes": ["Sites are numbered by element in the order of the structure's list, and are given only where an element's atoms differ by 0.05 e or more.", "A Bader charge is not an oxidation state: in a salt it's usually smaller, and in an alloy it also counts how the atoms share the space.", "Our own script averages the atoms' charges, and gives any maximum of the density on a bond between two like atoms of a non-metal or metalloid to those atoms.", "The values leave out spin–orbit coupling.", "The remaining notes are on the crystal's structure and ground state.", "In a crystal of molecules, the gap in r²SCAN+rVV10 was typically 35 to 45% narrower than by G₀W₀ in our tests."], "structure": {"cell": {"a": 8.902, "b": 9.696, "c": 10.596, "alpha": 76.69, "beta": 68.03, "gamma": 69.01}, "sites": [["Pb", "2i", 0.0399, 0.2298, 0.4226], ["C", "2i", 0.1468, 0.2392, 0.7099], ["C", "2i", 0.1675, 0.0958, 0.1269], ["C", "2i", 0.2346, 0.4014, 0.5342], ["C", "2i", 0.2566, 0.4799, 0.1813], ["C", "2i", 0.2565, 0.4531, 0.6335], ["C", "2i", 0.2678, 0.4628, 0.3917], ["C", "2i", 0.2904, 0.8991, 0.5139], ["C", "2i", 0.2827, 0.9906, 0.2072], ["C", "2i", 0.3475, 0.5692, 0.3302], ["C", "2i", 0.4038, 0.9652, 0.385], ["O", "2i", 0.0739, 0.2197, 0.1723], ["O", "2i", 0.1343, 0.9755, 0.5571], ["O", "2i", 0.1678, 0.0536, 0.0245], ["O", "2i", 0.2503, 0.6714, 0.8371], ["O", "2i", 0.3576, 0.7761, 0.5687], ["O", "2i", 0.4236, 0.8326, 0.8832], ["N", "2i", 0.0826, 0.1286, 0.7801], ["N", "2i", 0.1724, 0.2812, 0.5774], ["N", "2i", 0.2151, 0.4129, 0.308], ["N", "2i", 0.2229, 0.4559, 0.0775], ["N", "2i", 0.311, 0.0679, 0.2957], ["H", "2i", 0.0869, 0.0541, 0.7242], ["H", "2i", 0.0833, 0.0959, 0.8781], ["H", "2i", 0.1272, 0.7125, 0.8554], ["H", "2i", 0.1628, 0.3789, 0.094], ["H", "2i", 0.22, 0.9072, 0.2697], ["H", "2i", 0.2528, 0.516, -0.0155], ["H", "2i", 0.2947, 0.7043, 0.7388], ["H", "2i", 0.3063, 0.5428, 0.6235], ["H", "2i", 0.3339, 0.9096, 0.938], ["H", "2i", 0.3879, 0.1318, 0.233], ["H", "2i", 0.3631, 0.772, 0.8723], ["H", "2i", 0.4033, 0.6202, 0.3744], ["H", "2i", 0.4029, 0.931, 0.1357], ["H", "2i", 0.4615, 0.0283, 0.4164], ["H", "2i", 0.507, 0.8746, 0.3315], ["S", "2i", 0.2016, 0.3463, 0.788], ["S", "2i", 0.3633, 0.6079, 0.1596]], "relaxed_in": "r²SCAN+rVV10", "starting_structure": "a measured one from the Crystallography Open Database"}, "values": {"mean_charges_e": {"Pb": 1.36, "C": 0.67, "O": -1.28, "N": -1.28, "H": 0.37, "S": 0.27}, "charges_of_unlike_sites_e": {"C1": 1.08, "C2": 1.74, "C3": 0.48, "C4": 1.09, "C5": -0.26, "C6": 0.48, "C7": 1.72, "C8": 0.31, "C9": -0.27, "C10": 0.31, "N1": -1.31, "N2": -1.32, "N3": -1.3, "N4": -1.34, "N5": -1.16, "H1": 0.49, "H2": 0.51, "H3": 0.62, "H4": 0.5, "H5": 0.05, "H6": 0.51, "H7": 0.63, "H8": 0.14, "H9": 0.62, "H10": 0.5, "H11": 0.62, "H12": 0.12, "H13": 0.05, "H14": 0.06, "H15": 0.05}, "mean_basin_volumes_Å3": {"Pb": 23.6, "C": 7.9, "O": 17.6, "N": 14.6, "H": 3.8, "S": 25.7}}, "ground_state": {"method": "r²SCAN+rVV10", "program": "our DFT code", "energy_above_hull_meV_per_atom": 166, "magnetic_order": "none"}, "notes_on_the_results": {"notes": ["The remaining notes are on the crystal's structure and ground state.", "Its volume ends 5% smaller than in the measured structure from which it began. The calculation leaves out thermal and zero-point expansion."]}, "run_times": {"this_property": ["Our DFT code, r²SCAN+rVV10 single point with Bader charges (78 atoms, 60 k-points): 53 s on 16 vCPUs (AMD EPYC)."]}}